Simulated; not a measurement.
{"formula": "Si", "space_group": "Fd-3m", "property": "point defect", "of": {"defect": "interstitial As"}, "method": {"name": "HSE06 supercell at one k-point, with the atoms relaxed from where r²SCAN left them after a search in PBEsol, and corrected for its size, with r²SCAN's changes of energy in a larger supercell of 128 atoms", "program": "VASP 6.6.1, with our DFT code for the band gap and the permittivities, our DFT code for the step to the valence-band top, and pydefect 0.10.1 for the correction", "known_error": "This sort of defect wasn't checked systematically, but donors' levels deeper than 0.1 eV were 0.3 eV from measured ones on average, and anion vacancies' 0.5 eV; those tests had no larger supercell and no relaxation in the hybrid. This method failed a later check on impurities of many sorts, though it would have passed without the cases in Ge. It missed 11 of 52 measured levels, and we allowed at most a fifth. With each missed one put at a band edge, it was off by 17% of the gap on average, and a guess of mid-gap by 24%. That leaves out 54 more, which it hadn't settled or hadn't been run for. Of the 33 in hosts other than Ge it missed 2, and was off by 9%, against that guess's 24%. Any check of this hybrid's levels against measurement, here or in the notes, used r²SCAN's step from the supercell's highest filled level to the valence-band top. None was repeated with the hybrid's own step, which is used here. That step is calculated in our DFT code, and is taken to be the same in VASP."}, "notes": ["Each charge's spin was chosen at a k-point that splits degenerate levels, and in PBEsol unless another came close there, so a higher one may be the true one. Only its likeliest places were calculated, so a lower one may have been missed. Only the nearest neighbours are listed, so longer bonds may be left out."], "caution": "Some of these results are doubtful; see the notes after them.", "values": {"host_band_gap_eV": 1.15, "stable_charges": [1, 0, -1], "transition_levels": [{"charges": "+1/0", "above_valence_band_eV": 0.48, "below_conduction_band_eV": 0.67}, {"charges": "0/-1", "above_valence_band_eV": 0.87, "below_conduction_band_eV": 0.28}], "capture_of_a_carrier": {"charge_before": 1, "captures": "electron", "zero_phonon_line_eV": 0.67, "relaxation_energy_eV": 0.19, "mean_phonon_energy_meV": 30, "huang_rhys_factor": null, "classical_barrier_to_nonradiative_capture_eV": null, "emission_peak_if_radiative_eV": 0.48, "emission_width_at_300_K_eV": 0.24}}, "structure": {"origin_choice": 2, "cell": {"a": 5.444}, "sites": [["Si", "8a", 0.125, 0.125, 0.125]], "relaxed_in": "r²SCAN", "starting_structure": "a measured one from the Crystallography Open Database"}, "ground_state": {"method": "r²SCAN", "program": "our DFT code", "energy_above_hull_meV_per_atom": 0, "magnetic_order": "none"}, "notes_on_the_results": {"notes": ["Charges from +1 to −3 were calculated, in a supercell of 54 atoms whose images lie 11.5 Å apart. There, at one mean-value k-point, away from Γ, VASP relaxed 19 defect structures with PBEsol, and then, with r²SCAN, the best at each charge that the defect held. A relaxation stops, often at its first step in the second functional, once it is predicted to gain under 4 meV more in the first or 8 meV in the second, and that gain is counted. One that runs out of steps may have up to 50 meV left. The size correction (after Kumagai and Oba) uses a static permittivity of 11.7.", "VASP then relaxed the perfect cell and five of the defect's structures in HSE06, on the same lattice. The perfect cell's atoms hardly moved. The valence-band top is the perfect cell's highest level, moved by HSE06's own step from its k-point to the true top, and the gap of 1.1 eV is HSE06's by our DFT code. The step from the perfect cell's highest filled level to the valence-band top is 0.23 eV, by two HSE06 runs in our DFT code on r²SCAN's structures: the perfect supercell at its one k-point, and the crystal's own cell on a k-mesh. Having only one k-point shifts that level, usually downwards through the exact exchange, and counting the step from it cancels that error.", "With r²SCAN, VASP also relaxed the states that are stable or nearly so in a larger supercell, of 128 atoms whose images lie 15.4 Å apart, and corrected them likewise. That changed their energies by +0.12 eV at +1, +0.10 eV at 0 and −0.01 eV at −1. HSE06 wasn't run in that cell, and its energies at those charges are given the same changes. A still larger cell might move a level by up to as much again, either way.", "As the Fermi level rises through the gap, the defect's charge goes from +1 to 0, then −1. (+1/0) lies 0.48 eV above the valence-band top and 0.67 eV below the conduction-band bottom. (0/−1) lies 0.87 eV above the valence-band top and 0.28 eV below the conduction-band bottom.", "Counting from the valence-band top, the study from r²SCAN's energies, in the same gap, has (+1/0) at 0.47 eV; (0/−1) at 0.89 eV.", "At a charge of −1, it has 4 Si at 2.21 to 2.63 Å, and one Si atom has moved 1.1 Å away from it. At a charge of 0, with one unpaired electron and 56% of the atoms' spin on one As and one Si, it has 5 Si at 2.28 to 2.73 Å, and one Si atom has moved 1.3 Å away from it. At a charge of +1, it has 5 Si at 2.34 to 2.84 Å, and one Si atom has moved 1.5 Å away from it.", "The defect's own relaxation in HSE06 gained 0.01 eV at +1, 0.02 eV at 0, 0.01 eV at −1, 0.01 eV at −2 and 0.01 eV at −3.", "At a charge of +1 the defect can capture an electron from the conduction-band bottom, which frees 0.67 eV. The atoms then move, by 2.7 amu^½ Å in mass-weighted distance, and give 0.19 eV to phonons, so the emission peaks at 0.48 eV. By the forces that set off that motion, the phonons' mean energy is 30 meV. That makes the band 0.18 eV wide at half its height in the cold, and 0.24 eV at 300 K. The classical barrier to capture and the Huang–Rhys factor are too sensitive to the small forces that were left on the initial structure to be given. Any error in HSE06's gap passes into these energies. Stiff modes rule the phonons' mean energy, so a Huang–Rhys factor made from it would be a lower bound. In our one test, HSE06 put the emission of C in GaN 0.6 eV too low.", "The functionals r²SCAN, HSE06 and DD-RSH-CAM agree that this defect can turn positive (a donor level) or negative (an acceptor level), and that it is stable at a charge of +1, 0 and −1. A level counts here however deep it is, and needn't dope the crystal. Of the levels that can be compared, (0/−1) differs most: r²SCAN, HSE06 and DD-RSH-CAM put it 77%, 76% and 79% of the way up their gaps, and differ by 3% of the gap. These results aren't independent: each hybrid starts from r²SCAN's structures and spins and tries no other charge, and r²SCAN takes HSE06's band edges.", "The remaining notes are on the crystal's structure and ground state.", "At its size, the gap in r²SCAN is typically 20 to 40% too narrow, by our tests, and can be under half the real one."]}, "run_times": {"this_property": ["Our DFT code, r²SCAN single point (2 atoms, 6×6×6 k-mesh): 5 s on 4 vCPUs (Intel Xeon).", "Our DFT code, HSE06 single point with band energies (2 atoms, 7×7×7 k-mesh, bands at 3 k-points): 4 s on 16 vCPUs (Intel Xeon).", "Our DFT code, r²SCAN single point with band energies (2 atoms, 432 k-points, bands at 4 k-points): 5 s on 4 vCPUs (Intel Xeon).", "Our DFT code, r²SCAN DFPT Γ-point phonons, permittivity and Born charges with their ground state (2 atoms, 7×7×7 k-mesh, 12×12×12 k-mesh for the density and further k-points of its own for the field's response): 14 s on 4 vCPUs (Intel Xeon).", "pydefect, finite-size charge corrections, 30 runs: 1 to 3 s each on 4 vCPUs (AMD EPYC), summing to 67 s.", "Our DFT code, HSE06 single point of the perfect supercell for the step to the valence-band top (54 atoms, 1 k-point): 16 s on 16 vCPUs (Intel Xeon).", "Our DFT code, HSE06 single point with band edges for the step to the valence-band top (2 atoms, 576 k-points): 12 s on 16 vCPUs (Intel Xeon).", "Its runs, timed or not, include those on the perfect crystal, and the semilocal search for the defect's structures."]}}